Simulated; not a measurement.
{"formula": "Na3SbS4", "space_group": "I-42m", "property": "the electronic and static permittivities, Born charges and optical vibrations at Γ", "method": {"name": "the dielectric response, starting from the crystal as relaxed in BLYP", "program": "our DFT code", "run_in": "BLYP", "as_run": ["Our DFT code calculated the response to a field and the vibrations at Γ by perturbation theory in BLYP, for the relaxed crystal."], "by_quantity": ["birefringence: BLYP, of the electrons alone, at long wavelengths; in size", "refractive index: BLYP, of the electrons alone, at long wavelengths"], "in_general": "Perturbation theory gives the electronic permittivity and, except in most magnets, the Born charges. Where it can't take the ground state's functional, another stands in. Harmonic vibrations give the ions' part. Against measurements, r²SCAN's electronic permittivity was typically 5% off (HSE06's 2%), at worst 31% high or 66% low, and the top frequency 3%. Across 120 crystals, r²SCAN's static permittivity was typically 4% off below 20, and 21% above. Our DFT code gives the electrons' response and force constants. A repeat uses VASP. Our own scripts take slopes where runs give only forces or Berry phases, impose symmetry and sum rules, find the modes, and apply Gonze and Lee's formulas."}, "notes": ["Our DFT code calculated the response to a field and the vibrations at Γ by perturbation theory in BLYP, for the relaxed crystal."], "caution": "Some of these results are doubtful; see the notes after them.", "values": {"electronic_permittivity": 4.0, "static_permittivity": null, "refractive_index": 2.001, "birefringence": 0.007, "lowest_optical_vibration_at_Γ_in_cm⁻¹": 25, "highest_vibration_at_Γ_without_the_longitudinal_shift_in_cm⁻¹": 342, "highest_vibration_at_Γ_with_the_longitudinal_shift_in_cm⁻¹": 361}, "structure": {"cell": {"a": 7.603, "c": 7.763}, "sites": [["Na", "2a", 0, 0, 0], ["Na", "4d", 0, 0.5, 0.25], ["Sb", "2b", 0, 0, 0.5], ["S", "8i", 0.179, 0.179, 0.3166]], "relaxed_in": "BLYP", "starting_structure": "a measured one from the Crystallography Open Database"}, "notes_on_the_results": {"notes": ["Electronic permittivity ε∞, with the ions held: 3.99 in the plane of a and b and 4.02 along c, with a mean of 4.00. Well below the gap and above the vibrations, the mean gives a refractive index of 2.001, and the birefringence is 0.007, with the higher index for a field along c.", "Born charges in e, as means over directions: Na1 +1.28 (principal values +1.11, +1.11 and +1.62), Na2 +1.15 (principal values +0.85, +1.30 and +1.30), Sb +2.80, S −1.60 (principal values −2.03, −1.43 and −1.32).", "The static permittivity is too unsure to count as a result. A polar vibration, at 25 cm⁻¹, is too near zero to tell whether the crystal would distort, since for such a vibration a real frequency under 25 cm⁻¹ can't be told from an imaginary one. As calculated, the static permittivity would be 32.3 in the plane of a and b and 19.3 along c, with a mean of 27.9. The polar vibrations' mean frequency, weighted by what each adds and taken over inverse squares, is only roughly 28 cm⁻¹.", "Optical vibrations at Γ, without the longitudinal shift, in cm⁻¹: 25* (×2), 49*, 82* (×2), 102*, 125, 128* (×2), 129, 151*, 154, 162* (×2), 186, 219* (×2), 326, 337* (×2), 342*. Those marked * are infrared-active. The lowest one's kinetic energy is 57% Na and 38% S, and the highest one's 77% S and 23% Sb. With the field that a long polar wave brings, the highest frequency in any direction is 361 cm⁻¹."], "on_the_method": {"caveats": ["The static permittivity is too unsure to count as a result. A polar vibration, at 25 cm⁻¹, is too near zero to tell whether the crystal would distort, since for such a vibration a real frequency under 25 cm⁻¹ can't be told from an imaginary one."]}}, "run_times": {"this_calculation": ["Our DFT code, BLYP DFPT Γ-point phonons, permittivity and Born charges with their ground state (8 atoms, 4×4×4 k-mesh, further k-points of its own for the field's response): 24 s on 4 vCPUs (AMD EPYC)."]}}